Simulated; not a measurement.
{"formula": "VPt3", "space_group": "I4/mmm", "property": "relaxed structure and ground state", "method": {"name": "LAK", "program": "VASP 6.6.1", "in_general": "The crystal is relaxed with density functional theory in VASP, a plane-wave PAW code, using LAK, a meta-GGA functional, with spin. DFT starts from a learned potential's guess (PET-MAD or PET-OMat) where that lies near the starting structure, and from the starting structure too where the guess goes far. A few collinear magnetic orders are tried wherever a moment survives, and the relaxation keeps the starting symmetry unless such an order lowers it. All this is at 0 K, for perfectly ordered crystals, without zero-point energy, spin–orbit coupling, a Hubbard U or long-range dispersion forces. VASP gives the energies, forces and stresses, and our own optimiser moves the atoms and the cell, with the stress corrected for the finite cutoff."}, "values": {"volume_Å3_per_atom": 15.33, "density_g_per_cm3": 17.22, "formation_energy_eV_per_atom": -0.459, "band_gap_eV": 0.0, "magnetic_order": "antiferromagnetic", "net_spin_moment_μB_per_formula_unit": 0.0, "largest_atomic_spin_moment_μB": 1.52}, "structure": {"cell": {"a": 3.906, "c": 8.042}, "sites": [["V", "2a", 0, 0, 0], ["Pt", "2b", 0, 0, 0.5], ["Pt", "4d", 0, 0.5, 0.25]], "relaxed_in": "LAK", "starting_structure": "a measured one from the Crystallography Open Database", "before_relaxation": {"space_group": "I4/mmm", "cell": {"a": 3.861, "c": 7.824}, "sites": [["V", "2a", 0, 0, 0], ["Pt", "2b", 0, 0, 0.5], ["Pt", "4d", 0, 0.5, 0.25]]}}, "measured": ["Measured at an unlisted temperature: a = 3.861 Å and c = 7.824 Å (Dwight et al., Acta Crystallographica 14, 75, 1961; COD 2311011). The relaxed volume is 5.2% larger."], "notes_on_the_results": {"notes": ["Relaxed VPt₃: space group I4/mmm, 4 atoms in the primitive cell, 15.33 Å³ per atom, 17.22 g/cm³", "Neighbours: V has 12 Pt (4 at 2.76 and 8 at 2.80 Å) [cuboctahedron]. Pt1 has 4 V at 2.76 Å and 8 Pt at 2.80 Å [cuboctahedron]. Pt2 has 8 Pt (4 at 2.76 and 4 at 2.80 Å) and 4 V at 2.80 Å [cuboctahedron]. The shortest V–V distance is 3.91 Å.", "Formation energy: −0.459 eV per atom, from bcc V (space group Im-3m, antiferromagnetic in LAK, unlike the real metal) and fcc Pt (space group Fm-3m, ferromagnetic in LAK, unlike the real metal).", "Magnetism: antiferromagnetic, with no net moment. Spins are opposed in all of the V–V pairs at 3.91 Å and in half at 4.88 Å. The spins form alternating (110) layers, 2.8 Å apart. The moments within atomic spheres, whose radii are about 0.4 of each atom's shortest bond and so grow with it, are V ±1.52, Pt1 ±0.13 μB.", "This is the lowest state found from five collinear starts. On the structure relaxed from parallel spins, rougher runs with fewer k-points give the states these energies in meV per V, by the share of V–V pairs that are opposed: this order (all at 3.91 Å and half at 4.87 Å), −17.2; none at 3.91 Å and all at 4.87 Å, −0.7; parallel, 0; half at 3.91 Å and half at 4.87 Å, +30. With each relaxed and with the full k-points, this state lies 15.5 meV per V below parallel spins. The list leaves out the state without moments, which lies at +157.", "Band gap (LAK): none, so it is a metal. The density of states at the Fermi level, averaged over about 0.1 eV, is 0.74 per eV per atom."]}, "run_times": {"this_calculation": ["The learned potential PET-OMat, first guess at the structure, which DFT may not use (4 atoms): 9 s on 4 vCPUs (Intel Xeon).", "VASP, LAK single point, 8 runs (light settings): from 62 s (4 atoms, 75 k-points, spin-polarised) to 8.2 min (8 atoms, 216 k-points, spin-polarised) on 4 vCPUs (AMD EPYC), summing to 26 min.", "VASP, LAK single point, 2 runs (8 atoms, spin-polarised): 5.2 min (256 k-points, light settings) and 23 min (1,000 k-points) on 16 vCPUs.", "The learned potential PET-OMat, finite-difference Hessian to precondition DFT's relaxation, 6 runs: from 7 s to 11 s (both of those: 4 atoms) on 4 vCPUs (Intel Xeon), summing to 54 s.", "VASP, LAK relaxation, 5 runs (spin-polarised): from 4.6 min (4 atoms, 400 k-points, 4 steps) to 25 min (8 atoms, 192 k-points, 4 steps) on 16 vCPUs, summing to 53 min.", "VASP, LAK relaxation (8 atoms, 1,000 k-points, spin-polarised, 3 steps): 25 min on 32 vCPUs (Intel Xeon).", "VASP, LAK single point with band energies (8 atoms, 1,000 k-points, bands at 185 k-points, spin-polarised): 18 min on 32 vCPUs (AMD EPYC).", "Together these used 47 vCPU-hours."]}}